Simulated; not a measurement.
{"step": "Al(CH3CH(CH2)CH3)3* → Al(CH3CH(CH2)CH3)2* + CH3CH(CH2)CH3*", "abbreviations": {"CH3CH(CH2)CH3": "isobutyl, C4H9"}, "face": "RuAl(100)", "about": "Part of a network of reactions for the thermal atomic layer deposition of RuAl on itself. The slab was cut from the crystal at rev-vdW-DF2's lattice (a = 2.993 Å), and is 8.8 Å thick, with its lowest 57% of atoms held and Al outermost. In rev-vdW-DF2 it had the lowest surface energy of 8 endings of 5 low-index faces that aren't polar, each in its smallest cell, at chemical potentials midway between those of the film's equilibria with its two neighbouring solids. In rev-vdW-DF2's tests of this slab with Cl, CO and an adatom, a finer k-mesh than the energies' moved an energy of adsorption by up to 0.02 eV (0.9%), a wider cell (where the site was the same) by 0.02 eV (0.9%), and more held layers by 0.02 eV (1.2%), where the percentages are of those energies' mean size.", "method": "Plane-wave PAW DFT in our DFT code. rev-vdW-DF2 made the structures and vibrations, from starts that learned potentials proposed, and r²SCAN+rVV10, optB88-vdW and RPBE are single points on those structures. optB88-vdW is close kin to rev-vdW-DF2, so their agreement shows little, and RPBE has no dispersion, so it binds large fragments too weakly. A star marks what is adsorbed. Each fragment is alone in its cell on a clean face, where a film that grows is crowded and rough. Energies are electronic, with no zero-point energy unless they say so. The slab is Al72Ru54, with its lowest 72 atoms held, in a cell of 1.61 nm² by 30 Å, with a dipole correction. Its k-mesh is 2×2 shifted for structures and 3×3 for energies, which are extrapolated from a Gaussian smearing of 0.2 eV. Each energy had a search for lower electronic states. rev-vdW-DF2's also tested for a magnet, and the other methods have spin only where it found one. Wavenumbers are with the slab held still, so by the reduced mass the stretch of a bond to one of its atoms is too low, by up to about half where that atom is much the lighter. Reactants and products are each at their lowest found, and apart, from runs that aren't among those timed here. For a metal complex that any cycle doses, a whole silane, H2, O2, O3 and N2O, that is only among the forms in which it lands from the gas. Free molecules and solids were relaxed in rev-vdW-DF2 too, in cells and meshes of their own, and each method has one cutoff for them and the slab. Atoms count as bonded within 1.22 times the sum of their covalent radii plus 0.1 Å, and hollows of different stacking aren't told apart.", "search": "The learned potential PET-MAD began 36 scans and 80 guesses with the bonds half made, and refined the lowest, which it also tried at 24 other places. Another learned potential climbed from 32 copies of the lowest tops. A second search began from a low pose of Al(CH3CH(CH2)CH3)3* that DFT had relaxed. DFT tried 5 of the lowest paths, and a lower one may exist. Moves between sites and conformers are taken to be faster than the step. One calculator jumped between all these structures, which is the likely cause of any warning on its trajectory's energy.", "known_errors": ["Against 15 barriers of small molecules on Ru, Rh, Ir and NiAl, derived from measurements (three are those of functionals that match molecular beams, one of them RPBE), the mean absolute error was 0.41 eV (46% of the mean size) in rev-vdW-DF2, 0.50 (55%) in r²SCAN+rVV10, 0.35 (39%) in optB88-vdW and 0.16 (18%) in RPBE. On average rev-vdW-DF2 put the 7 from the gas 0.56 eV (77%) too low, the 5 splittings on the surface 0.29 eV (31%) too low and the 3 recombinations 0.28 eV (22%) too high. In rev-vdW-DF2, 29 differences between them of over 0.2 eV (0.87 on average) were 58% off, and 86% had the right sign. So rev-vdW-DF2 missed our pass mark (0.2 eV and 25%, with differences under 50% off and 85% right in sign). RPBE met it. Trends between faces are barely tested. No measured case had a halogen, a precursor or a large ligand, or was on Mo or a silicide.", "In all 26 whole reactions that were checked against tabulated enthalpies (of metal halides, carbonyls and RuO₄), all four methods put the way from the gaseous precursor to the film too far uphill, by a mean 1.6 to 1.9 eV a molecule (47% to 57% of the mean size). Their spread doesn't show this error, and how it's shared among the steps is unknown.", "A random 162 steps were searched again on PET-MAD alone, about three times as hard and from another seed. In rev-vdW-DF2 its top was over 0.1 eV lower (about 14% of a typical barrier) in 24, and that much higher in 11. Only 10 of the lower ones were converged saddles that lead to the products, and those were at most 0.5 eV lower.", "As a test of the program alone, VASP made r²SCAN+rVV10 single points on the same structures for 1099 steps of smaller fragments without spin. Its barriers differed from our DFT code's by a mean 0.004 eV (0.6% of their mean size), and by at most 0.03."], "outcome": "The top is a saddle that was converged on DFT's forces, with a negative curvature along its mode. DFT relaxations from its two sides gave the structures before and after it. Those could stop at 0.05 eV/Å, so either may be a shelf and no true minimum.", "top_above_the_reactants_eV": {"rev-vdW-DF2": 0.71, "r²SCAN+rVV10": 1.01, "optB88-vdW": 0.62, "RPBE": 0.34, "range": "0.67 eV, 100% of their mean size (0.39 eV without RPBE)"}, "top_above_the_free_molecule_eV": {"rev-vdW-DF2": -0.97, "r²SCAN+rVV10": -0.82, "optB88-vdW": -1.16, "RPBE": 0.55, "range": "1.71 eV, 195% of their mean size (0.34 eV without RPBE)", "signs": "differ, but only by RPBE's"}, "reaction_energy_eV": {"rev-vdW-DF2": 0.1, "r²SCAN+rVV10": 0.26, "optB88-vdW": 0.06, "RPBE": -0.19, "range": "0.45 eV, 295% of their mean size (0.20 eV without RPBE)", "signs": "differ, but only by RPBE's"}, "rates": {"about": "By transition-state theory, at kT/h over the highest in free energy of the top and the two sides, with no tunnelling, diffusion or count of equivalent paths. Where two fragments meet, a constant is per site, and is to be multiplied by both coverages. The adsorbate's atoms vibrate harmonically on a rigid slab, with imaginary modes and those under 50 cm⁻¹ raised to that, which understates the entropy of what is loosely bound.", "°C": [200, 300, 400], "forward": {"rev-vdW-DF2_zero_point_change_to_the_top_eV": -0.02, "rev-vdW-DF2_prefactor_over_the_top_at_300_°C_per_s": "2.3e+13", "log10_rate_constant_per_s": {"rev-vdW-DF2": [5.9, 7.3, 8.2], "r²SCAN+rVV10": [2.8, 4.7, 6.0], "optB88-vdW": [6.9, 8.1, 8.9], "RPBE": [9.9, 10.5, 11.0], "range": [7.1, 5.8, 5.0], "range_without_RPBE": [4.1, 3.4, 2.9]}}, "backward": {"rev-vdW-DF2_zero_point_change_to_the_top_eV": 0.03, "rev-vdW-DF2_prefactor_over_the_top_at_300_°C_per_s": "3.5e+12", "log10_rate_constant_per_s": {"rev-vdW-DF2": [5.6, 6.9, 7.7], "r²SCAN+rVV10": [4.3, 5.8, 6.8], "optB88-vdW": [6.3, 7.4, 8.2], "RPBE": [6.6, 7.6, 8.4], "range": [2.3, 1.8, 1.6], "range_without_RPBE": [2.0, 1.6, 1.4]}}, "from_the_gas": {"about": "Of an ideal gas that is trapped at every collision, and then either leaves or takes this step, on 15 sites a nm².", "collisions_per_site_and_s_at_10_Pa": [5700.0, 5200.0, 4800.0], "log10_chance_per_collision": {"rev-vdW-DF2": [0.0, 0.0, 0.0], "r²SCAN+rVV10": [0.0, 0.0, -0.3], "optB88-vdW": [0.0, 0.0, 0.0], "RPBE": [-12.1, -11.0, -10.1], "range": [12.1, 11.0, 10.1], "range_without_RPBE": [0.0, 0.0, 0.3]}}}, "in_rev-vdW-DF2": {"apart": {"Al(CH3CH(CH2)CH3)3*": "Al to 4 Al and 1 Ru; C to 1 Al (×2); H to 1 Al", "Al(CH3CH(CH2)CH3)2*": "Al to 4 Al and 1 Ru; C to 1 Al", "CH3CH(CH2)CH3*": "C to 1 Al"}, "along_the_path": {"before": {"eV_against_the_top_on_the_structures_mesh": -0.5, "parting_Al1–C28_Å": 2.53, "bonded": "Al to 4 Al and 1 Ru; C to 1 Al (×2)"}, "top": {"eV_against_the_top_on_the_structures_mesh": 0.0, "parting_Al1–C28_Å": 3.27, "bonded": "Al to 2 Al; C to 1 Al"}, "after": {"eV_against_the_top_on_the_structures_mesh": -0.16, "parting_Al1–C28_Å": 4.55, "bonded": "Al to 1 Al; C to 1 Al"}}, "at_the_top": {"bonds_to_the_slab_Å": {"Al1–Al(s)": [2.56, 3.15], "C28–Al(s)": [2.04]}, "own_bonds_Å": {"Al1–C2": 2.01, "C2–C5": 1.54, "C5–C7": 1.53, "C5–C11": 1.53, "Al1–C15": 2.02, "C15–C18": 1.54, "C18–C20": 1.53, "C18–C24": 1.53, "C28–C31": 1.54, "C31–C33": 1.53, "C31–C37": 1.53}, "bader_charge_e": -1.2, "bader_charges_e": {"Al1": 1.18, "C2": -0.65, "C5": 0.09, "C7": 0.01, "C11": 0.03, "C15": -0.68, "C18": 0.09, "C20": 0.02, "C24": 0.02, "C28": -0.65, "C31": 0.08, "C33": 0.02, "C37": 0.02}, "work_function_eV": {"clean": 3.39, "with_it": 3.62}, "largest_move_of_a_slab_atom_Å": 0.33, "wavenumbers_cm-1": "14i 17 28 36 46 48 59 66 67 75 102 112 116 136 142 163 197 214 228 237 237 245 268 273 303 312 337 365 368 374 401 407 414 534 546 569 608 622 659 798 800 808 873 898 899 922 925 931 933 935 936 982 988 990 1031 1034 1046 1136 1138 1140 1142 1148 1156 1175 1183 1189 1270 1295 1297 1298 1300 1308 1334 1340 1342 1356 1358 1359 1372 1379 1389 1397 1425 1427 1430 1433 1435 1441 1444 1444 1447 1448 1451 2756 2819 2841 2842 2851 2872 2887 2891 2897 2910 2916 2921 2925 2938 2943 2951 2952 2973 2978 2981 2981 2986 2987 2989 2995 2999 3003", "structure_Å": "Al1 0.00 0.00 2.34; C2 1.59 0.21 3.55; H3 2.52 0.36 2.96; H4 1.46 1.14 4.13; C5 1.80 -0.97 4.51; H6 0.85 -1.15 5.05; C7 2.15 -2.26 3.76; H8 3.10 -2.13 3.21; H9 2.29 -3.11 4.45; H10 1.38 -2.54 3.03; C11 2.88 -0.65 5.55; H12 3.01 -1.48 6.26; H13 2.63 0.26 6.11; H14 3.84 -0.48 5.04; C15 -1.88 0.19 3.07; H16 -1.88 -0.69 3.77; H17 -2.60 -0.13 2.29; C18 -2.45 1.40 3.81; H19 -2.30 2.30 3.18; C20 -3.96 1.26 4.04; H21 -4.49 1.13 3.09; H22 -4.17 0.38 4.67; H23 -4.37 2.15 4.54; C24 -1.73 1.63 5.15; H25 -2.11 2.52 5.67; H26 -0.64 1.76 5.01; H27 -1.88 0.76 5.81; C28 0.46 3.24 2.34; H29 -0.22 2.58 2.92; H30 1.48 2.82 2.49; C31 0.42 4.63 2.98; H32 0.86 5.37 2.27; C33 -1.01 5.08 3.27; H34 -1.67 4.97 2.38; H35 -1.46 4.46 4.06; H36 -1.06 6.14 3.59; C37 1.26 4.71 4.27; H38 0.87 4.01 5.03; H39 2.31 4.44 4.07; H40 1.24 5.73 4.70; Al(s) -1.95 0.86 0.01; Al(s) 0.18 -1.29 0.14; Al(s) 0.19 3.04 0.33"}}, "notes": ["Whatever has over nine atoms other than H is in a wider cell than the rest. Each energy is taken against its own cell's clean slab.", "In RPBE the reactant lies above the free molecule at this structure, so that method's rates here mean little."], "run_times": ["a search for a fragment's poses with the learned potential PET-MAD (166 atoms): 1,411 s on 16 vCPUs (AMD EPYC).", "a search for a step's saddles with the learned potential PET-MAD, 2 runs (166 atoms): 2,609 to 9,215 s each on 16 vCPUs (AMD EPYC).", "rev-vdW-DF2 search for a saddle and its ends in our DFT code, with the learned potential PET-MAD choosing the steps, 3 runs (166 atoms): 1,074 to 2,438 s each on 16 vCPUs (AMD EPYC).", "rev-vdW-DF2 relaxation of a slab in our DFT code (126 atoms): 84 s on 16 vCPUs (AMD EPYC).", "rev-vdW-DF2 single point on a slab in our DFT code, with a search for lower electronic states, 2 runs (126 atoms): 59 to 556 s each on 16 vCPUs (AMD EPYC).", "r²SCAN+rVV10 single point on a slab in our DFT code, with a search for lower electronic states, 2 runs (126 to 166 atoms): 273 to 350 s each on 16 vCPUs (AMD EPYC).", "optB88-vdW single point on a slab in our DFT code, with a search for lower electronic states, 2 runs (126 to 166 atoms): 90 to 100 s each on 16 vCPUs (AMD EPYC).", "RPBE single point on a slab in our DFT code, with a search for lower electronic states, 2 runs (126 to 166 atoms): 68 to 122 s each on 16 vCPUs (AMD EPYC, Intel Xeon).", "searches for saddles and their ends with a learned potential, and not DFT (166 atoms): 23 s on one shared H100.", "a run of our DFT code that needed more memory (166 atoms): 631 s on 16 vCPUs (Intel Xeon).", "rev-vdW-DF2 single point on a slab in our DFT code, with a search for lower electronic states (166 atoms): 409 s on 32 vCPUs (AMD EPYC).", "rev-vdW-DF2 force constants of an adsorbate by finite differences in our DFT code, 7 runs (166 atoms): 930 to 4,199 s each on 16 vCPUs (AMD EPYC, Intel Xeon)."]}